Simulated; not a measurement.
{"subject": "A step of wet etching: the Si–H bond of SiH–H on an edge of a ten-atom cage cut from silicon and capped with H, as on a (100) face, attacked in water by F⁻, with 3 further water molecules", "context": "The cluster is a free molecule that stands for one site of silicon, with no lattice to hold it. The etchant is met in ammonium fluoride and buffered HF. Clusters and etchants are crossed systematically, so this needn't be a workable etch, and one step's rate isn't a film's etch rate.", "cluster_smiles": "[SiH2]1[SiH]2[SiH2][SiH]3[SiH2][SiH]1[SiH2][SiH]([SiH2]2)[SiH:1]3[H:2]", "etchant_smiles": "[F-:3]", "numbered_atoms": "1 is the centre, 2 leaves it, and 3 or an atom like it attacks. Protons on N, O, S and halogens are free to move, so the names are of the starting forms.", "total_charge": -1, "method": {"search": "A learned potential (OrbMol-v2), with a correction for the solvent that we fitted to DFT, searched at random for the complexes, intermediates and saddles, with protons passing directly or by way of the other molecules. It kept only paths on which the named etchant breaks the named bond, though a water may bind the centre too, and which leave the cluster's other bonds whole. So an attack by another of the molecules, on another bond or on a capping group may be faster. Most of that search ran on a quicker network that we taught to copy the potential, which then refined the lowest. All structures are closed shells, so no path by way of radicals, or of the solid's own electrons and holes, was searched.", "structures_and_vibrations": "B3LYP-D4 in PySCF, in a C-PCM continuum of water with SMD's radii (but at least 2 Å for metals), then converged the lowest candidates, followed each saddle downhill to both its ends by relaxations in short steps, and gave the vibrations, by differences of its forces. Its basis is def2-SVP on H to F, and def2-TZVP on heavier atoms without the main groups' f functions, with diffuse functions on N, chalcogens and halogens. Every structure, vibration and energy here is from DFT or beyond. ", "energies": "Final energies are single points by PySCF, in the def2-TZVPD basis with density fitting, in SMD's continuum of water at 25 °C, with SMD18's radii for Br and I and at least 2 Å for each metal. Elements past Kr have def2's scalar-relativistic core potentials, and there is no other relativity, no spin–orbit coupling and no counterpoise correction. The second continuum is C-PCM, with 1.2 times the van der Waals radii (1.32 Å for H, and at least 2.4 Å for metals) and no surface tensions. The values in a vacuum are on the same structures. There most ions with two or more negative charges don't bind their last electrons, which only the basis holds in. CCSD(T) is a composite estimate of its basis limit in a vacuum, with ωB97M-V's solvation energy added: Hartree–Fock in quadruple zeta, MP2's correlation extrapolated from triple and quadruple zeta (both by PySCF), and Psi4's DLPNO-CCSD(T) less its local MP2 in triple zeta, with its normal cut-offs, but for a tight one on pairs and looser ones on triples. The bases are jun-cc-pV(n+d)Z for H, B to F and Al to Cl, cc-pwCVnZ for the d block, and aug-cc-pwCVnZ less its highest diffuse shell for the heavier p block, with core potentials from Cu on. The d block's outer cores and the heavier p block's d shells are correlated, and other cores are frozen. On 14 small reactions of ours, the local approximation was 0.014 eV (0.6% of their mean size) from canonical CCSD(T) on average, and at most 0.04 eV (3%), and bound every complex a little too weakly.", "charges_and_bond_orders": "Charges, Wiberg's bond orders (both in intrinsic atomic orbitals) and frontier levels are ωB97M-V's in SMD. Atoms are numbered by their lines in that point's own structure, and angles are in degrees.", "free_energies": "A free energy adds to each method's energy the zero-point and thermal terms of a rigid rotor and harmonic oscillator, with Grimme's free-rotor entropy for soft modes, at 1 mol/L. Each state is the lowest arrangement that was found for it, with no symmetry number or entropy of conformers, so values are for one bond. Changes of conformer and of hydrogen bonds, the moves of protons away from an intermediate's centre or within the reactants' and products' complexes, and a metal's uptake of water are all taken to be fast.", "barriers_and_rates": "The barrier is the largest rise in free energy along the path, from the separate reactants, their complex, or any intermediate that is reached before that rise's top. B3LYP-D4, with estimated thermal terms, judges which minima off the path are so reached. But where such a minimum seemed deep enough to raise the barrier, and its way in lay within about 30 kJ/mol of that top, ωB97M-V at 25 °C settles it for all methods. Every method's barrier is along the path that is lowest by ωB97M-V, which needn't be its own lowest. Rates are Eyring's, with no tunnelling or recrossing. The continuum is that of pure water at 25 °C at every temperature, which is a rough stand-in for a hot or concentrated bath, and its own entropy is counted in the energy. Bringing molecules together costs a gas's entropy here, so a barrier from the separate reactants probably grows too fast with temperature, by roughly 15 kJ/mol in 100 K, and these rates give no reliable activation energy."}, "known_errors": "These calculations missed their check against measurements, in every method. On 31 measured rates of molecules in water, ωB97M-V's barriers are 13 kJ/mol (17%) off on average, which is over a hundredfold in rate. It orders 49 of 53 clearly different pairs of molecules' rates rightly, but its differences are about as far off as the measured ones are large. Against 19 etch rates of Si, Ge and their compounds, each taken as one site's barrier, it's 27 kJ/mol (30%) off, and orders only 16 of 21 clear pairs rightly, so it doesn't predict selectivities. Its 22 activation energies are 30 kJ/mol (51%) too low on average. No molecule tested an oxidation, fluoride's attack on Si, or any bond of Si or Ge but Si–O, and nothing tested HfO₂, ZrO₂, a low-k film or any III–V compound but AlN. For Si–Si and Si–H bonds, ωB97M-V's barriers are 4 kJ/mol (5%) off on average against five etch rates of silicon, in baths with no oxidant. In our own tests, three new searches in place of the one, with an earlier and less thorough way of following them up, moved 102 barriers by 4 kJ/mol (6%) on average, 13 of them by over 10, and by at most 26. Converging and vibrating the structures again in a triple-zeta basis on every atom moved 21 smaller cases' barriers by 1.2 kJ/mol (1.4%) on average, and by at most 4. The forces leave out the grid's response. Adding it, on a finer grid, moved 34 structures' free energies by 0.3 kJ/mol on average (0.4% of a typical barrier), and by at most 3.", "separate_reactants": {"about": "The zero of every level is the cluster alone at 1 mol/L, and the etchant together with its waters at 1 mol/L, each in the continuum.", "cluster": {"centre": "Si10", "centre's_charge": 0.24, "centre's_neighbours": [{"atoms": "Si10–H25", "group": "H, which leaves", "length_ang": 1.49, "bond_order": 0.96, "charge": -0.1}, {"atoms": "Si10–Si4", "group": "SiH(Si)(Si)", "length_ang": 2.348, "bond_order": 0.99, "charge": 0.03, "angle_from_the_leaving_atom": 110}, {"atoms": "Si10–Si8", "group": "SiH(Si)(Si)", "length_ang": 2.347, "bond_order": 0.99, "charge": 0.03, "angle_from_the_leaving_atom": 110}, {"atoms": "Si10–H26", "group": "H", "length_ang": 1.49, "bond_order": 0.96, "charge": -0.1, "angle_from_the_leaving_atom": 108}], "highest_filled_eV": -9.508, "lowest_empty_eV": 0.382}, "etchant_with_its_waters": {"molecules": "F⁻ + 3 H₂O", "highest_filled_eV": -11.043, "imaginary_modes_counted_as_real_per_cm": ["44i"]}}, "mechanism": "associative: the centre takes a new group, and the bond breaks afterwards", "lowest_path_found": [{"point": "the reactants' complex", "molecules": "Si₁₀H₁₆ + F⁻ + 3 H₂O", "free_energy_at_25_C_kJ_per_mol": {"ωB97M-V": 31.0, "PBE0-D3(BJ)": 31.7, "r²SCAN-D4": 30.6, "LC-ωPBE-D3(BJ)": 31.7, "ωB97M-V in C-PCM": 40.1}, "energy_without_thermal_terms_by_ωB97M-V_kJ_per_mol": -25.8, "centre": "Si10", "centre's_charge": 0.24, "centre's_neighbours": [{"atoms": "Si10–H11", "group": "H, which leaves", "length_ang": 1.49, "bond_order": 0.96, "charge": -0.1}, {"atoms": "Si10–Si4", "group": "SiH(Si)(Si)", "length_ang": 2.348, "bond_order": 0.99, "charge": 0.03, "angle_from_the_leaving_atom": 110}, {"atoms": "Si10–Si8", "group": "SiH(Si)(Si)", "length_ang": 2.348, "bond_order": 0.99, "charge": 0.03, "angle_from_the_leaving_atom": 110}, {"atoms": "Si10–H30", "group": "H", "length_ang": 1.49, "bond_order": 0.96, "charge": -0.1, "angle_from_the_leaving_atom": 108}]}, {"point": "saddle 1", "what": "Between the two ends of its descents, Si10–F12 forms.", "unstable_mode_per_cm": "110i", "that_mode_mostly_changes": ["Si10–F12"], "free_energy_at_25_C_kJ_per_mol": {"ωB97M-V": 56.5, "PBE0-D3(BJ)": 62.3, "r²SCAN-D4": 55.9, "LC-ωPBE-D3(BJ)": 67.9, "ωB97M-V in C-PCM": 53.6}, "energy_without_thermal_terms_by_ωB97M-V_kJ_per_mol": -11.6, "centre": "Si10", "centre's_charge": 0.42, "centre's_neighbours": [{"atoms": "Si10–H11", "group": "H, which leaves", "length_ang": 1.485, "bond_order": 0.93, "charge": -0.13}, {"atoms": "Si10–Si4", "group": "SiH(Si)(Si)", "length_ang": 2.415, "bond_order": 0.88, "charge": -0.04, "angle_from_the_leaving_atom": 97}, {"atoms": "Si10–Si8", "group": "SiH(Si)(Si)", "length_ang": 2.348, "bond_order": 0.97, "charge": 0.03, "angle_from_the_leaving_atom": 118}, {"atoms": "Si10–F12", "group": "F", "length_ang": 2.204, "bond_order": 0.16, "charge": -0.68, "hydrogen_bonds_accepted": 2, "angle_from_the_leaving_atom": 80}, {"atoms": "Si10–H30", "group": "H", "length_ang": 1.485, "bond_order": 0.93, "charge": -0.13, "angle_from_the_leaving_atom": 118}]}, {"point": "intermediate 1", "what": "an adduct", "molecules": "Si₁₀H₁₆F⁻ + 3 H₂O", "free_energy_at_25_C_kJ_per_mol": {"ωB97M-V": 46.3, "PBE0-D3(BJ)": 51.6, "r²SCAN-D4": 46.3, "LC-ωPBE-D3(BJ)": 59.3, "ωB97M-V in C-PCM": 43.0}, "energy_without_thermal_terms_by_ωB97M-V_kJ_per_mol": -19.1, "centre": "Si10", "centre's_charge": 0.49, "centre's_neighbours": [{"atoms": "Si10–H11", "group": "H, which leaves", "length_ang": 1.489, "bond_order": 0.92, "charge": -0.15}, {"atoms": "Si10–Si4", "group": "SiH(Si)(Si)", "length_ang": 2.353, "bond_order": 0.96, "charge": 0.0, "angle_from_the_leaving_atom": 119}, {"atoms": "Si10–Si8", "group": "SiH(Si)(Si)", "length_ang": 2.454, "bond_order": 0.82, "charge": -0.07, "angle_from_the_leaving_atom": 93}, {"atoms": "Si10–F12", "group": "F", "length_ang": 1.991, "bond_order": 0.23, "charge": -0.65, "hydrogen_bonds_accepted": 2, "angle_from_the_leaving_atom": 84}, {"atoms": "Si10–H30", "group": "H", "length_ang": 1.489, "bond_order": 0.92, "charge": -0.15, "angle_from_the_leaving_atom": 119}], "imaginary_modes_counted_as_real_per_cm": ["4i"]}, {"point": "saddle 2", "what": "Between the two ends of its descents, Si10–H11 breaks and H34 moves from O14 to H11.", "unstable_mode_per_cm": "289i", "that_mode_mostly_changes": ["O14–H34", "Si10–H11"], "free_energy_at_25_C_kJ_per_mol": {"ωB97M-V": 118.3, "PBE0-D3(BJ)": 113.4, "r²SCAN-D4": 103.1, "LC-ωPBE-D3(BJ)": 121.7, "ωB97M-V in C-PCM": 118.8}, "energy_without_thermal_terms_by_ωB97M-V_kJ_per_mol": 56.3, "centre": "Si10", "centre's_charge": 0.7, "centre's_neighbours": [{"atoms": "Si10–H11", "group": "H₂, which leaves", "length_ang": 2.086, "bond_order": 0.17, "charge": -0.24}, {"atoms": "Si10–Si4", "group": "SiH(Si)(Si)", "length_ang": 2.35, "bond_order": 0.95, "charge": 0.02, "angle_from_the_leaving_atom": 78}, {"atoms": "Si10–Si8", "group": "SiH(Si)(Si)", "length_ang": 2.348, "bond_order": 0.96, "charge": 0.01, "angle_from_the_leaving_atom": 81}, {"atoms": "Si10–F12", "group": "F", "length_ang": 1.689, "bond_order": 0.51, "charge": -0.63, "hydrogen_bonds_accepted": 0, "angle_from_the_leaving_atom": 178}, {"atoms": "Si10–H30", "group": "H", "length_ang": 1.481, "bond_order": 0.92, "charge": -0.13, "angle_from_the_leaving_atom": 79}], "other_changing_bonds": [{"atoms": "H11–H34", "length_ang": 0.915, "bond_order": 0.59}, {"atoms": "O14–H34", "length_ang": 1.41, "bond_order": 0.28}]}, {"point": "the products' complex", "molecules": "Si₁₀H₁₆OF⁻ + H₂ + 2 H₂O", "free_energy_at_25_C_kJ_per_mol": {"ωB97M-V": -14.9, "PBE0-D3(BJ)": -1.3, "r²SCAN-D4": -17.0, "LC-ωPBE-D3(BJ)": 5.2, "ωB97M-V in C-PCM": -20.2}, "energy_without_thermal_terms_by_ωB97M-V_kJ_per_mol": -65.3, "centre": "Si10", "centre's_charge": 1.0, "centre's_neighbours": [{"atoms": "Si10–H11", "group": "H₂, which leaves", "length_ang": 4.465, "bond_order": 0, "charge": 0.01}, {"atoms": "Si10–Si4", "group": "SiH(Si)(Si)", "length_ang": 2.525, "bond_order": 0.72, "charge": -0.17}, {"atoms": "Si10–Si8", "group": "SiH(Si)(Si)", "length_ang": 2.364, "bond_order": 0.9, "charge": -0.04}, {"atoms": "Si10–F12", "group": "F", "length_ang": 1.778, "bond_order": 0.39, "charge": -0.65, "hydrogen_bonds_accepted": 1}, {"atoms": "Si10–O15", "group": "OH", "length_ang": 1.711, "bond_order": 0.67, "charge": -0.86, "hydrogen_bonds_accepted": 1}, {"atoms": "Si10–H30", "group": "H", "length_ang": 1.496, "bond_order": 0.85, "charge": -0.2}], "imaginary_modes_counted_as_real_per_cm": ["52i"]}], "barrier": {"at_25_C_kJ_per_mol": {"ωB97M-V": 118.3, "PBE0-D3(BJ)": 113.4, "r²SCAN-D4": 103.1, "LC-ωPBE-D3(BJ)": 121.7, "ωB97M-V in C-PCM": 118.8}, "range_over_the_methods_kJ_per_mol": 18.6, "that_range_as_percent_of_ωB97M-V's_barrier": 16, "by_ωB97M-V_it_runs": "from the separate reactants to saddle 2", "its_parts_by_ωB97M-V_kJ_per_mol": {"energy_in_a_vacuum": -19.0, "the_continuum": 75.3, "zero_point_energy": 2.5, "thermal_enthalpy": -1.9, "minus_T_times_entropy": 61.4}, "the_same_rise_by_the_structures'_B3LYP-D4_kJ_per_mol": 129.5}, "rates": [{"celsius": 25, "barrier_by_ωB97M-V_kJ_per_mol": 118.3, "log10_of_the_rate_per_second_with_1_mol_per_L_of_etchant": {"ωB97M-V": -7.9, "PBE0-D3(BJ)": -7.1, "r²SCAN-D4": -5.3, "LC-ωPBE-D3(BJ)": -8.5, "ωB97M-V in C-PCM": -8.0}, "log10_of_the_dilute_rate_constant_from_the_separate_reactants_by_ωB97M-V_L_per_mol_s": -7.9}, {"celsius": 80, "barrier_by_ωB97M-V_kJ_per_mol": 129.4, "log10_of_the_rate_per_second_with_1_mol_per_L_of_etchant": {"ωB97M-V": -6.3, "PBE0-D3(BJ)": -5.6, "r²SCAN-D4": -4.0, "LC-ωPBE-D3(BJ)": -6.8, "ωB97M-V in C-PCM": -6.4}}], "net_reaction": {"about": "That bond's reaction with the neutral reagent, between separate molecules in the continuum with no explicit water, each at 1 mol/L but for water, which is pure. Against eight measured equilibria, ωB97M-V's net reactions are 28 kJ/mol (109%) too favourable for the four in which HF replaces a borate's OH, and 6 (47%) off on average for the rest. Against the NBS tables (Wagman et al., J. Phys. Chem. Ref. Data 11, Suppl. 2, 1982), ωB97M-V in SMD hydrates a lone HF 14 kJ/mol (43%) too weakly, and a water 4 kJ/mol (16%) too strongly, which by itself makes the side with HF too high.", "smiles": "F + [SiH2]1[SiH]2[SiH2][SiH]3[SiH2][SiH]1[SiH2][SiH]([SiH2]2)[SiH2]3 >> F[SiH]1[SiH]2[SiH2][SiH]3[SiH2][SiH]([SiH2]2)[SiH2][SiH]1[SiH2]3 + [H][H]", "free_energy_at_25_C_kJ_per_mol": {"ωB97M-V": -75.1, "PBE0-D3(BJ)": -65.8, "r²SCAN-D4": -80.7, "LC-ωPBE-D3(BJ)": -69.3, "CCSD(T)": -71.6, "ωB97M-V in C-PCM": -79.5}, "energy_without_thermal_terms_by_ωB97M-V_kJ_per_mol": -72.4}, "other_saddles_or_held_points": {"about": "These are the structures' own B3LYP-D4 energies, with no thermal terms, above the reactants' complex. None is on the paths above.", "list": [{"between": ["the reactants' complex", "an adduct"], "is_a_saddle": true, "energy_kJ_per_mol": 64.2, "changing_bonds_ang": ["Si–Si 2.49", "Si–O 2.00", "F–H 1.14", "O–H 1.21"]}, {"between": ["intermediate 1", "an intermediate with the bond broken and a new group on the centre"], "is_a_saddle": false, "energy_kJ_per_mol": 113.4, "changing_bonds_ang": ["Si–H 3.82"]}]}, "starts_in_the_search": 9741, "series": ["Si–H on cages cut from silicon, in which what changes is the site", "SiH–H on an edge of a ten-atom cage cut from silicon and capped with H, as on a (100) face with each etchant"], "structures_ang": {"the separate cluster": ["Si 2.608 -0.470 -0.555", "Si 1.339 -1.629 1.045", "Si -0.480 -2.666 -0.016", "Si -1.821 -1.046 -1.058", "Si -0.543 0.114 -2.649", "Si 1.279 1.159 -1.601", "Si 0.479 2.664 0.014", "Si -0.793 1.516 1.619", "Si 0.545 -0.113 2.651", "Si -2.605 0.468 0.556", "H 3.126 -1.426 -1.574", "H 3.776 0.179 0.103", "H 2.189 -2.660 1.708", "H -1.287 -3.418 0.986", "H 0.016 -3.638 -1.030", "H -2.979 -1.706 -1.727", "H -0.052 -0.833 -3.688", "H -1.392 1.138 -3.322", "H 2.089 1.896 -2.615", "H -0.364 3.701 -0.643", "H 1.624 3.352 0.674", "H -1.299 2.478 2.642", "H -0.253 -0.840 3.678", "H 1.694 0.539 3.339", "H -3.433 -0.253 1.562", "H -3.466 1.494 -0.097"], "the reactants' complex": ["Si -0.764 -2.083 -0.286", "Si -0.707 -0.565 -2.073", "Si -0.734 1.651 -1.304", "Si 1.069 2.023 0.152", "Si 1.030 0.527 1.959", "Si 1.037 -1.681 1.164", "Si 3.027 -2.018 -0.037", "Si 3.128 -0.531 -1.850", "Si 1.289 -0.903 -3.262", "Si 3.057 1.675 -1.048", "H 4.231 1.926 -0.167", "F -3.219 0.502 2.150", "O -4.446 0.022 -0.077", "O -2.278 -1.490 3.508", "O -2.403 2.954 2.291", "H -0.644 -3.467 -0.827", "H -2.055 -1.993 0.445", "H -1.873 -0.799 -2.975", "H -0.613 2.570 -2.470", "H -2.026 1.950 -0.627", "H 1.028 3.427 0.654", "H 2.255 0.741 2.781", "H -0.149 0.777 2.826", "H 0.983 -2.634 2.311", "H 3.087 -3.420 -0.536", "H 4.201 -1.801 0.855", "H 4.395 -0.748 -2.609", "H 1.335 -2.295 -3.790", "H 1.351 0.028 -4.423", "H 3.132 2.627 -2.192", "H -3.956 0.213 0.772", "H -3.978 0.536 -0.751", "H -2.200 -2.225 2.883", "H -2.632 -0.730 2.962", "H -2.251 3.232 1.376", "H -2.706 2.005 2.220"], "saddle 1": ["Si 1.676 -3.048 -2.100", "Si 2.278 -0.792 -2.329", "Si 0.655 0.319 -3.604", "Si -1.396 0.233 -2.466", "Si -2.002 -2.034 -2.420", "Si -0.448 -3.208 -1.116", "Si -0.380 -2.192 0.996", "Si 0.226 0.074 0.855", "Si 2.318 0.201 -0.206", "Si -1.392 1.316 -0.308", "H -1.014 2.667 -0.794", "F -1.583 2.476 1.556", "O 0.437 2.117 4.887", "O 0.576 3.516 2.524", "O -2.109 1.278 3.864", "H 1.665 -3.707 -3.437", "H 2.681 -3.762 -1.261", "H 3.627 -0.697 -2.963", "H 1.091 1.734 -3.798", "H 0.578 -0.297 -4.961", "H -2.393 0.909 -3.361", "H -2.062 -2.633 -3.785", "H -3.355 -2.204 -1.814", "H -0.829 -4.645 -0.977", "H -1.714 -2.319 1.651", "H 0.603 -2.903 1.865", "H 0.437 0.539 2.253", "H 3.336 -0.477 0.648", "H 2.735 1.627 -0.334", "H -2.821 1.072 0.011", "H 0.562 2.645 4.058", "H 1.085 1.399 4.821", "H 0.435 4.468 2.628", "H -0.265 3.165 2.111", "H -1.270 1.474 4.332", "H -1.967 1.692 2.976"], "intermediate 1": ["Si 2.786 -2.317 -1.794", "Si 1.790 -0.466 -2.838", "Si 1.639 1.279 -1.281", "Si 0.369 0.671 0.599", "Si 1.332 -1.244 1.558", "Si 1.472 -3.010 0.023", "Si -0.704 -3.471 -0.718", "Si -1.647 -1.490 -1.554", "Si -0.396 -1.014 -3.483", "Si -1.899 0.332 0.070", "H -2.558 1.222 -0.925", "F -2.337 1.782 1.363", "O -1.364 4.236 1.046", "O -1.639 1.489 3.914", "O -0.469 4.065 3.735", "H 4.159 -1.966 -1.329", "H 2.923 -3.434 -2.772", "H 2.624 -0.041 -4.001", "H 3.005 1.678 -0.832", "H 1.031 2.476 -1.932", "H 0.565 1.767 1.594", "H 2.694 -0.903 2.063", "H 0.527 -1.671 2.740", "H 2.103 -4.199 0.669", "H -1.489 -3.985 0.444", "H -0.660 -4.578 -1.720", "H -3.004 -1.894 -2.062", "H -0.356 -2.145 -4.458", "H -0.968 0.155 -4.216", "H -2.740 -0.509 0.966", "H -1.733 3.320 1.096", "H -0.627 4.172 0.419", "H -0.985 0.774 3.950", "H -1.913 1.534 2.965", "H -0.816 3.162 3.904", "H -0.715 4.224 2.798"], "saddle 2": ["Si -1.788 2.044 -2.277", "Si -2.944 0.017 -2.002", "Si -1.619 -1.740 -2.825", "Si 0.415 -1.796 -1.652", "Si 1.516 0.243 -1.988", "Si 0.235 1.988 -1.083", "Si -0.305 1.724 1.185", "Si -1.386 -0.328 1.492", "Si -3.399 -0.297 0.281", "Si -0.117 -2.100 0.617", "H 1.368 -0.638 0.709", "F -1.279 -3.323 0.535", "O 4.041 1.773 1.141", "O 3.001 -0.352 2.337", "O 1.396 -0.502 4.444", "H -1.519 2.273 -3.725", "H -2.636 3.170 -1.792", "H -4.227 0.074 -2.764", "H -2.346 -3.031 -2.672", "H -1.380 -1.528 -4.281", "H 1.247 -2.930 -2.154", "H 2.889 0.219 -1.415", "H 1.653 0.505 -3.452", "H 0.951 3.283 -1.279", "H 0.893 1.842 2.055", "H -1.232 2.835 1.552", "H -1.686 -0.558 2.936", "H -4.279 0.808 0.755", "H -4.142 -1.575 0.472", "H 0.875 -2.769 1.491", "H 3.810 1.657 0.208", "H 3.671 0.954 1.593", "H 3.556 -1.142 2.255", "H 2.011 -0.553 1.353", "H 2.011 -0.444 3.650", "H 0.742 0.197 4.300"], "the products' complex": ["Si 0.980 1.013 -3.634", "Si 1.345 -0.889 -2.310", "Si -0.715 -1.891 -1.817", "Si -1.950 -0.397 -0.491", "Si -2.447 1.377 -1.948", "Si -0.463 2.486 -2.517", "Si 0.563 3.130 -0.512", "Si 0.951 1.294 0.905", "Si 2.299 -0.227 -0.274", "Si -1.048 0.353 1.746", "H -2.364 -3.906 1.499", "F -0.592 0.871 3.385", "O 1.642 0.014 4.745", "O 1.325 -2.345 3.245", "O -1.047 -1.247 2.352", "H 2.274 1.693 -3.932", "H 0.386 0.609 -4.941", "H 2.270 -1.821 -3.024", "H -0.439 -3.162 -1.081", "H -1.386 -2.288 -3.092", "H -3.280 -1.082 -0.303", "H -3.145 0.942 -3.195", "H -3.350 2.369 -1.290", "H -0.719 3.684 -3.372", "H 1.863 3.801 -0.806", "H -0.292 4.136 0.183", "H 1.824 1.830 1.998", "H 3.631 0.400 -0.523", "H 2.552 -1.441 0.559", "H -2.271 1.208 1.856", "H -1.974 -3.845 0.848", "H 0.864 0.429 4.321", "H 0.477 -1.972 2.904", "H 1.919 -2.339 2.479", "H -1.363 -1.926 1.739", "H 1.682 -0.858 4.294"]}, "run_times": ["search by a learned potential (OrbMol-v2) plus a model of solvation (36 atoms): 950 s on 32 vCPUs (Intel Xeon).", "convergence of saddles, with the descents to their ends, by B3LYP-D4 in C-PCM water, in PySCF, 7 runs (36 atoms): 173 to 5,278 s each on 16 vCPUs (AMD EPYC, Intel Xeon).", "relaxation of the lowest candidates by B3LYP-D4 in C-PCM water, in PySCF, 5 runs (26 to 36 atoms): 52 to 1,820 s each on 16 vCPUs (AMD EPYC, Intel Xeon).", "vibrations by B3LYP-D4 in C-PCM water, in PySCF, 12 runs (26 to 36 atoms): 543 to 1,268 s each on 32 vCPUs (AMD EPYC, Intel Xeon).", "search by a learned potential (OrbMol-v2) plus a model of solvation, 3 runs (10 to 26 atoms): 37 to 170 s each on 16 vCPUs (AMD EPYC, Intel Xeon).", "relaxation of the lowest candidates by B3LYP-D4 in C-PCM water, in PySCF, 3 runs (2 to 10 atoms): 12 to 149 s each on 4 vCPUs (AMD EPYC, Intel Xeon).", "vibrations by B3LYP-D4 in C-PCM water, in PySCF, 3 runs (2 to 10 atoms): 4 to 75 s each on 4 vCPUs (AMD EPYC, Intel Xeon).", "search by a learned potential (OrbMol-v2) plus a model of solvation, 2 runs (2 atoms): 11 to 13 s each on 4 vCPUs (AMD EPYC).", "def2-TZVPD single points in PySCF, in four functionals in SMD water, and in ωB97M-V also in C-PCM and a vacuum, 6 runs (26 to 36 atoms): 558 to 1,300 s each on 8 vCPUs (AMD EPYC).", "def2-TZVPD single points in PySCF, in four functionals in SMD water, and in ωB97M-V also in C-PCM and a vacuum, 4 runs (2 to 26 atoms): 5 to 874 s each on 4 vCPUs (AMD EPYC, Intel Xeon)."]}